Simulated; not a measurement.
{"formula": "C12H14Cl2N4Pd2", "space_group": "P2_1/c", "property": "refractive index and optical absorption", "method": {"name": "r²SCAN+rVV10 by independent particles, moved to HSE06's gap, without excitons, local fields, phonons or spin–orbit coupling", "program": "dft", "known_error": "In our tests on three crystals of molecules or rare-gas atoms the refractive index was 6 to 9% too high, partly because their relaxed cells are denser than the measured ones."}, "notes": ["The onsets rest on HSE06's gap, which is too narrow in such crystals, and leave out excitons, which lower a real edge and so take back much of that error, or reverse it. In our two tests, that gap lay 0.3 and 0.4 eV above the measured edge of absorption.", "Coordinates of k are in the reciprocal axes of the conventional cell."], "caution": "The crystal's structure or ground state is in some doubt; see the notes after the results.", "structure": {"cell": {"a": 4.361, "b": 17.087, "c": 9.237, "beta": 94.76}, "sites": [["Pd", "4e", 0.1647, 0.1294, 0.4313], ["C", "4e", 0.2826, 0.0118, 0.6439], ["C", "4e", 0.2672, 0.5849, 0.6758], ["C", "4e", 0.3642, 0.0897, 0.6135], ["C", "4e", 0.3413, 0.5073, 0.651], ["C", "4e", 0.4106, 0.6255, 0.7942], ["C", "4e", 0.4334, 0.5298, 0.2592], ["N", "4e", 0.0511, 0.5224, 0.0536], ["N", "4e", 0.4113, 0.2321, 0.4521], ["H", "4e", 0.0936, 0.6144, 0.6043], ["H", "4e", 0.2236, 0.0251, 0.0623], ["H", "4e", 0.3546, 0.2368, 0.0407], ["H", "4e", 0.3606, 0.2348, 0.8616], ["H", "4e", 0.3352, 0.6849, 0.8122], ["H", "4e", 0.3689, 0.5896, 0.2794], ["H", "4e", 0.3573, 0.7224, 0.0387], ["Cl", "4e", 0.015, 0.688, 0.3046]], "relaxed_in": "r²SCAN+rVV10", "starting_structure": "a measured one from the Crystallography Open Database"}, "values": {"refractive_index_at_long_wavelengths": 2.15, "electronic_permittivity": 4.64, "refractive_index_at_589_nm": 2.81, "refractive_index_at_589_nm_by_polarisation": {"at 38° from c": 2.01, "along b": 2.45, "at 43° from a": 3.7}, "birefringence_at_long_wavelengths": 0.683, "birefringence_at_589_nm": 1.697, "abbe_number": null, "onset_of_direct_absorption_at_1_per_μm_eV": 2.23, "onset_above_band_gap_eV": 0.21, "onset_of_direct_absorption_at_10_per_μm_eV": 2.23, "direct_absorption_at_589_nm_per_μm": 0, "efficiency_of_an_ideal_solar_cell_0.5_μm_thick_by_direct_absorption_percent": 15.9}, "ground_state": {"method": "r²SCAN+rVV10", "program": "dft", "energy_above_hull_meV_per_atom": 231, "magnetic_order": "none"}, "notes_on_the_results": {"notes": ["Every transition is moved up by 0.64 eV, which makes the least direct gap 2.23 eV, as in HSE06. The band gap in HSE06 is 2.02 eV, and without phonons nothing is absorbed between the two.", "The transition across r²SCAN+rVV10's least direct gap, at a point near k = (0.4, 0, −0.5), is weak: its Kane energy 2|p|²/m is 0.42 eV, as a mean over polarisations. Several states lie at each end, and the Kane energy is summed over those at one end. The first transition at that point whose mean Kane energy is 1 eV or more lies 2.68 eV higher. But absorption is strong just above that gap, so the transition across the least direct gap doesn't describe the edge.", "Up to 9 eV, the mean ε₂, smoothed by 0.1 eV, has 6 peaks, of which the lowest in energy and the most prominent are 5.1 at 2.3 eV, 3.2 at 3.6 eV, 3.8 at 4.9 eV and 5.6 at 5.8 eV.", "The mean index doesn't rise from 656 nm to 486, where it is 2.47 and 1.90, so it has no Abbe number.", "Sunlight (AM1.5G) offers 14.2 mA/cm² above the band gap of 2.02 eV, of which a film 500 nm thick on a mirror, with no reflection at its front, absorbs 10.1 by direct transitions. With only the radiative loss of a perfect absorber with that gap, a film's efficiency would be 15.9%.", "The remaining notes are on the crystal's structure and ground state.", "Its volume ends 5% smaller than in the measured structure from which it began. The calculation leaves out thermal and zero-point expansion.", "In our tests on crystals of molecules, so narrow a gap in r²SCAN+rVV10 was typically 25 to 40% narrower than HSE06's."]}, "run_times": {"this_property": ["HSE06 single point with band energies (68 atoms, 12 k-points, bands at 6 k-points): 87 s on 32 vCPUs (Intel Xeon).", "r²SCAN+rVV10 single point with independent-particle optics (68 atoms, 24 k-points, 12-point k-mesh for the optics, 317 bands, k·p interpolation between the k-points): 1.7 min on 16 vCPUs (Intel Xeon).", "r²SCAN+rVV10 single point with independent-particle optics (68 atoms, 24 k-points, 1 k-point for the optics, 108 empty bands): 18 s on 16 vCPUs (AMD EPYC).", "Together these used 79 vCPU-minutes."]}}